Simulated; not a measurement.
{"formula": "Ca6Au5Zn", "space_group": "Immm", "property": "relaxed structure and formation energy", "method": {"name": "r²SCAN", "program": "dft", "known_error": "On alloys and other crystals with few anions or none in our tests, it missed measured formation enthalpies by 0.05 eV per atom and volumes by 1.5% on average. Its competing phases and elements may have used any of our builds. Put on one zero, their energies agreed within 0.13 meV per atom in nine of ten, but about one magnetic run in fifty ended in another state."}, "notes": ["A learned potential took the relaxation's first steps, and DFT finished it. No distortion of lower symmetry was looked for, except any that an order of spins or orbitals brings, so the crystal may be unstable against one.", "The values with spin–orbit coupling rest on a further run, with no atom moved. All the others leave it out.", "The hull is built from a list of measured and predicted phases of these elements, in the same method. Most of those were relaxed by a learned potential and then loosely by DFT, which in a few left the potential's cell as it was.", "In our tests the cohesive energies of 22 transition metals missed by 0.4 eV per atom on average, and a compound carries its elements' errors in proportion.", "The states at the Fermi level are averaged over about 0.1 eV.", "A label such as Ca1 counts that element's sites, in the structure's order.", "The formation energy is relative to fcc Ca, fcc Au and hcp Zn.", "Our list of phases has no other structure of this formula, so none was compared."], "values": {"formation_energy_eV_per_atom": -0.714, "energy_above_hull_meV_per_atom": 50, "cohesive_energy_eV_per_atom": 3.3, "band_gap_eV": 0.0, "states_at_fermi_level_per_eV_per_atom": 0.69, "unenhanced_sommerfeld_coefficient_mJ_per_K2_per_mol_of_atoms": 1.62, "density_g_per_cm3": 7.59, "volume_Å3_per_atom": 23.52, "magnetic_order": "none", "formation_energy_with_spin_orbit_eV_per_atom": -0.723, "band_gap_with_spin_orbit_eV": 0.0, "states_at_fermi_level_with_spin_orbit_per_eV_per_atom": 0.61, "dimensions_of_bonding": 3, "is_polar": false, "nearest_neighbours_Å": {"Ca–Au": 3.07, "Ca–Zn": 3.14}, "neighbours": {"Ca1": "6 Au (2 at 3.07, 2 at 3.11 and 2 at 3.12 Å), 2 Zn at 3.14 Å and 6 Ca (1 at 3.55, 4 at 3.63 and 1 at 3.66 Å)", "Ca2": "7 Au at 3.10 to 3.17 Å, 1 Zn at 3.15 Å and 6 Ca (3 at 3.58 and 3 at 3.63 Å)", "Au1": "8 Ca (4 at 3.11 and 4 at 3.14 Å)", "Au2": "8 Ca (2 at 3.10 and 6 at 3.12 Å) and 6 Au (2 at 3.60, 2 at 3.62 and 2 at 3.67 Å)", "Au3": "8 Ca (2 at 3.07, 4 at 3.14 and 2 at 3.17 Å), 2 Zn at 3.55 Å and 4 Au (2 at 3.60 and 2 at 3.67 Å)", "Zn": "8 Ca (4 at 3.14 and 4 at 3.15 Å)"}, "lowest_mixture_of_other_formulas": [{"formula": "CaAu", "space_group": "P2_1/m", "share_of_atoms": 0.5, "formation_energy_eV_per_atom": -0.853, "structure_is_by_analogy": true}, {"formula": "Ca5Au4", "space_group": "P2_1/c", "share_of_atoms": 0.375, "formation_energy_eV_per_atom": -0.795, "structure_is_from": "the Materials Project"}, {"formula": "CaZn2", "space_group": "Imma", "share_of_atoms": 0.125, "formation_energy_eV_per_atom": -0.318, "structure_is_from": "the Materials Project"}], "energy_above_that_mixture_meV_per_atom": 50}, "structure": {"cell": {"a": 5.113, "b": 7.204, "c": 15.329}, "sites": [["Ca", "4g", 0, 0.2462, 0], ["Ca", "8l", 0, 0.2517, 0.3317], ["Au", "2b", 0, 0.5, 0.5], ["Au", "4i", 0, 0, 0.1674], ["Au", "4j", 0.5, 0, 0.3392], ["Zn", "2c", 0.5, 0.5, 0]], "relaxed_in": "r²SCAN", "before_relaxation": {"source": "a calculated one from the Alexandria database", "space_group": "C2/m", "cell": {"a": 16.231, "b": 7.328, "c": 5.138, "beta": 107.91}, "sites": [["Ca", "4g", 0, 0.2453, 0], ["Ca", "8j", 0.1684, 0.2479, 0.6686], ["Au", "2c", 0, 0, 0.5], ["Au", "4i", 0.1675, 0, 0.1675], ["Au", "4i", 0.3397, 0, 0.8391], ["Zn", "2d", 0, 0.5, 0.5]]}}, "notes_on_the_results": {"notes": ["The crystal's relaxation began in space group C2/m with 12 atoms in the primitive cell, and ended within 0.03 Å of the higher symmetry of space group Immm.", "No lower state came from starting with parallel spins."]}, "run_times": {"relaxation_and_ground_state": ["The learned potential PET-MAD, first guess at the structure, which DFT may not use (12 atoms): 12 s on 4 vCPUs (AMD EPYC).", "r²SCAN single point, 4 runs (12 atoms): from 14 s (135 k-points, light settings) to 34 s (135 k-points, spin-polarised, light settings) on 4 vCPUs (AMD EPYC), summing to 1.8 min.", "r²SCAN single point (12 atoms, 320 k-points): 10 s on 16 vCPUs (AMD EPYC).", "r²SCAN relaxation, 2 runs (12 atoms): 17 s (135 k-points, 7 steps) and 20 s (320 k-points, 4 steps) on 16 vCPUs (AMD EPYC).", "r²SCAN single point with band energies (12 atoms, 160 k-points, bands at 162 k-points): 18 s on 16 vCPUs (AMD EPYC).", "r²SCAN single point with density of states (12 atoms, 72 k-points, 576-point k-mesh for the density of states): 16 s on 16 vCPUs (AMD EPYC).", "r²SCAN+SOC single point with density of states (12 atoms, 72 k-points, 576-point k-mesh for the density of states): 42 s on 16 vCPUs (AMD EPYC).", "Together these used 41 vCPU-minutes."]}}